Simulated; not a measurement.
{"formula": "Sr2Pt3ZnGa4", "space_group": "P-4m2", "property": "optical response and colour of a metal", "method": {"name": "r²SCAN", "program": "dft", "known_error": "In our tests on 21 metals, its reflectance near 633 nm missed the measured one by 4 percentage points in the median, but by 19 to 28 in copper, TiN and AuAl₂, and in an earlier test by 38 in VN."}, "notes": ["The spectrum is that of independent particles, without local fields or spin–orbit coupling. The free electrons' damping isn't calculated, but taken as 0.1 eV. The transitions between bands are smeared by 0.1 eV, and their lifetimes, which would smooth peaks and dips, are left out.", "A reflectance is a flat surface's at normal incidence, and the colour is that of its mirror reflection in daylight. They and ε are means over polarisations. The film is free-standing and has that mean ε, and the sunlight is AM1.5G. The sphere is far smaller than the wavelength, and a value for a range is a mean over photon energy.", "The lowest plasmon is taken as the first energy at which ε₁ rises through zero with an ε₂ under 2, or under 5 if that zero is sharp. The strongest peak of energy loss can lie far higher. Over 8 eV ε₁ often grazes zero, so the plasmon can be many eV wide, and another zero could have counted. Its energy hasn't been tested against measurement."], "values": {"unscreened_plasma_energy_of_free_electrons_eV": 4.85, "least_unscreened_plasma_energy_over_polarisations_eV": 3.43, "polarisation_of_plasmon_and_onset": "across c", "lowest_plasmon_eV": 12.61, "interband_onset_eV": null, "reflectance_percent": {"450 nm": 61, "550 nm": 62, "633 nm": 65, "650 nm": 65}, "permittivity_at_633_nm": {"ε1": -9.6, "ε2": 15}, "interband_ε2": {"0.5 eV": 84, "0.75 eV": 53, "1 eV": 34, "1.25 eV": 24, "1.5 eV": 20, "2 eV": 14, "3 eV": 6.1, "5 eV": 6.0}, "plasmonic_quality_−ε1/ε2_at_633_nm": 0.63, "colour_CIELAB": {"L*": 83, "a*": 0, "b*": 2, "C*": 2}, "sunlight_absorbed_by_an_opaque_piece_percent": 32, "daylight_through_a_10_nm_film_percent": 30, "width_of_hyperbolic_range_eV": 0.0, "absorption_of_a_small_sphere_in_water_um2_per_um3": {"400 to 700 nm": 26, "700 to 1350 nm": 5.0}, "mean_interband_ε2_from_800_to_2500_nm": 40}, "structure": {"cell": {"a": 4.379, "c": 10.371}, "sites": [["Sr", "2g", 0, 0.5, 0.249], ["Pt", "1a", 0, 0, 0], ["Pt", "2g", 0, 0.5, 0.6273], ["Zn", "1b", 0.5, 0.5, 0], ["Ga", "1c", 0.5, 0.5, 0.5], ["Ga", "1d", 0, 0, 0.5], ["Ga", "2g", 0, 0.5, 0.8719]], "relaxed_in": "r²SCAN", "starting_structure": "a calculated one from the Alexandria database"}, "ground_state": {"method": "r²SCAN", "program": "dft", "energy_above_hull_meV_per_atom": 13, "magnetic_order": "none"}, "notes_on_the_results": {"notes": ["The free electrons' plasma energy is 4.85 eV (5.4 across c and 3.4 along c). The plasmon is given for light polarised across c, where the crystal conducts best. That polarisation's ε₁ first rises through zero at 4.38 eV, but with an ε₂ of 4.6 that is too damped to count as a plasmon. With such a loss a zero counts only if its width is under a fifth of its energy, and this one's width is 3.00 eV. The lowest zero that is sharp, or has little loss, is the plasmon at 12.61 eV.", "Up to 8 eV, the mean ε₂ of the transitions between bands has a local peak of 6.1 at 5.2 eV. For light polarised across c, the ε₂ of the transitions between bands is already over 1 at 0.3 eV, the lowest energy that is looked at, so no onset is given. A clear window, in which it stays under 1 just above the plasmon, is looked for only where the plasmon lies under 5 eV.", "At 633 nm, depending on the polarisation, it reflects 63% across c and 68% along c, a contrast of 5 points.", "Between 0.5 and 5 eV, a small sphere of it in water absorbs with its most prominent peak at 4.04 eV, where its cross-section for each volume is 71 μm² per μm³ and ε is −1.6 + 4.9i for the polarisation that absorbs most. The sphere's plasmon needs ε₁ near −3.5 and a small ε₂.", "From 6.62 eV to 7.45 eV, ε₁ is negative for one polarisation and positive for another, and that is the widest of several such stretches. But to count as hyperbolic it has to be larger in size than ε₂ in both, and no such range is 0.05 eV wide. Within that stretch it comes nearest at 6.81 eV, where ε is 0.21 + 4.1i across c and −0.18 + 3.6i along c."]}, "run_times": {"this_property": ["r²SCAN single point with independent-particle optics (10 atoms, 294 k-points, 83 empty bands, k·p interpolation between the k-points): 44 min on 4 vCPUs (AMD EPYC)."]}}